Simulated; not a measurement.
{"formula": "LiNi2P3O10", "space_group": "P2_1/m", "property": "orbital make-up of the electronic states", "method": {"name": "r²SCAN+U (U = 2.4 eV on Ni), with Löwdin's projections of the states", "program": "our DFT code", "known_error": "In our tests on eleven compounds of Cr to Ni, VASP's U, which acts on other orbitals than our DFT code's, gave the d states 1 to 9 points more of the valence edge, in one made the lowest empty state another band's, and moved the d states' centre up by up to 0.4 eV and the anion's p down by up to 0.6 in the five where those were compared, while another choice of orbitals often changes a share by 10 to 60% of itself."}, "notes": ["Our DFT code projects the states on free atoms' orbitals, made orthogonal by Löwdin's method, and our own script averages over energy, so counts and shares are approximate.", "A shell's centre is the mean energy of the middle 80% of its filled states, over all its element's atoms, and its marks are the means around their 10% and 90% points. Its count includes its share of the bonds, so a formally empty shell has one too.", "What a shell has below the lowest energy that is counted, as in the 2s bands of N, O and F, is left out, so its count can be short.", "Energies are from the valence-band top, and states are counted down to −12 eV. A shell may have gaps between its marks, so its centre is a mean and needn't be a level. Weight in a distant band can pull a mark far out, and the centre too.", "The U lowers the filled states of the shell that it acts on and raises the empty ones, so these figures depend on its size.", "The shares of the highest filled and the lowest empty state are means over any states that are degenerate with them. Those within 0.3 eV can differ, since a flatter band nearby can outweigh that state.", "The rest of the states lies in shells that aren't named, such as most elements' outer s, or in no orbital, as between the atoms. Most metals' empty p shells aren't projected on, so their neighbours' counts and shares take in part of that weight.", "The remaining notes are on the crystal's structure and ground state.", "In our tests on oxides of divalent Mn or Ni, the gap in r²SCAN with a U was mostly too narrow, by up to 1.8 eV.", "r²SCAN+U can choose the wrong magnetic order, or give one to a crystal that really has none."], "values": {"filled_shells": {"Ni 3d": {"electrons_per_atom": 8.2, "centre_eV": -2.3, "lower_mark_eV": -5.0, "upper_mark_eV": -0.7}, "P 3p": {"electrons_per_atom": 1.1, "centre_eV": -5.95, "lower_mark_eV": -9.9, "upper_mark_eV": -2.5}, "O 2p": {"electrons_per_atom": 5.1, "centre_eV": -3.45, "lower_mark_eV": -7.3, "upper_mark_eV": -0.8}}, "shares_within_0.3_eV_of_the_valence_band_top_percent": {"O 2p": 74, "Ni 3d": 24, "the rest": 2}, "shares_within_0.3_eV_of_the_conduction_band_bottom_percent": {"Ni 3d": 87, "O 2p": 8, "P 3p": 2, "the rest": 4}, "shares_of_the_highest_filled_state_percent": {"O 2p": 74, "Ni 3d": 25, "the rest": 1}, "shares_of_the_lowest_empty_state_percent": {"Ni 3d": 89, "O 2p": 6, "P 3p": 2, "the rest": 4}}, "structure": {"cell": {"a": 4.588, "b": 8.366, "c": 8.923, "beta": 98.01}, "sites": [["Li", "2a", 0, 0, 0], ["Ni", "4f", 0.0357, 0.0694, 0.3366], ["P", "2e", 0.3322, 0.25, 0.8214], ["P", "2e", 0.4632, 0.25, 0.146], ["P", "2e", 0.6016, 0.25, 0.5347], ["O", "2e", 0.2931, 0.25, 0.4458], ["O", "2e", 0.5538, 0.25, 0.9758], ["O", "2e", 0.5681, 0.25, 0.7104], ["O", "2e", 0.7677, 0.25, 0.2398], ["O", "4f", 0.1593, 0.0977, 0.8123], ["O", "4f", 0.2292, 0.5969, 0.4869], ["O", "4f", 0.2886, 0.0982, 0.1602]], "relaxed_in": "r²SCAN+U (U = 2.4 eV on Ni)", "starting_structure": "a measured one from the Crystallography Open Database"}, "ground_state": {"method": "r²SCAN+U", "program": "our DFT code", "energy_above_hull_meV_per_atom": 0, "magnetic_order": "antiferromagnetic"}, "run_times": {"this_property": ["Our DFT code, r²SCAN+U single point with density of states (32 atoms, 54 k-points, 588-point k-mesh for the density of states, spin-polarised): 3.5 min on 16 vCPUs (AMD EPYC)."]}}